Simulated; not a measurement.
{"formula": "PtCu5Au2", "space_group": "I4/mmm", "property": "relaxed structure and formation energy", "method": {"name": "r²SCAN", "program": "dft", "known_error": "On alloys and other crystals with few anions or none in our tests, it missed measured formation enthalpies by 0.05 eV per atom and volumes by 1.5% on average. Its competing phases and elements may have used any of our builds. Put on one zero, their energies agreed within 0.13 meV per atom in nine of ten, but about one magnetic run in fifty ended in another state."}, "notes": ["A learned potential took the relaxation's first steps, and DFT finished it. No distortion of lower symmetry was looked for, except any that an order of spins or orbitals brings, so the crystal may be unstable against one.", "The values with spin–orbit coupling rest on a further run, with no atom moved. All the others leave it out.", "The hull is built from a list of measured and predicted phases of these elements, in the same method. Most of those were relaxed by a learned potential and then loosely by DFT, which in a few left the potential's cell as it was.", "In our tests the cohesive energies of 22 transition metals missed by 0.4 eV per atom on average, and a compound carries its elements' errors in proportion.", "The states at the Fermi level are averaged over about 0.1 eV.", "A label such as Cu1 counts that element's sites, in the structure's order.", "The formation energy is relative to fcc Pt, fcc Cu and fcc Au.", "Our list of phases has no other structure of this formula, so none was compared."], "structure": {"cell": {"a": 3.873, "c": 14.458}, "sites": [["Pt", "2a", 0, 0, 0], ["Cu", "2b", 0, 0, 0.5], ["Cu", "8g", 0, 0.5, 0.1179], ["Au", "4e", 0, 0, 0.2493]], "relaxed_in": "r²SCAN", "before_relaxation": {"source": "a calculated one from the Alexandria database", "space_group": "I4/mmm", "cell": {"a": 3.926, "c": 14.584}, "sites": [["Pt", "2a", 0, 0, 0], ["Cu", "2b", 0, 0, 0.5], ["Cu", "8g", 0, 0.5, 0.1178], ["Au", "4e", 0, 0, 0.249]]}}, "values": {"formation_energy_eV_per_atom": -0.088, "energy_above_hull_meV_per_atom": 18, "cohesive_energy_eV_per_atom": 4.09, "band_gap_eV": 0.0, "states_at_fermi_level_per_eV_per_atom": 0.27, "unenhanced_sommerfeld_coefficient_mJ_per_K2_per_mol_of_atoms": 0.64, "density_g_per_cm3": 13.89, "volume_Å3_per_atom": 13.55, "magnetic_order": "none", "formation_energy_with_spin_orbit_eV_per_atom": -0.091, "band_gap_with_spin_orbit_eV": 0.0, "states_at_fermi_level_with_spin_orbit_per_eV_per_atom": 0.28, "dimensions_of_bonding": 3, "is_polar": false, "nearest_neighbours_Å": {"Cu–Cu": 2.58, "Pt–Cu": 2.58, "Cu–Au": 2.71}, "neighbours": {"Pt": "12 Cu (8 at 2.58 and 4 at 2.74 Å) [cuboctahedron]", "Cu1": "8 Cu at 2.58 Å and 4 Pt at 2.74 Å [cuboctahedron]", "Cu2": "2 Pt at 2.58 Å, 6 Cu (2 at 2.58 and 4 at 2.74 Å) and 4 Au (2 at 2.71 and 2 at 2.73 Å) [cuboctahedron]", "Au": "8 Cu (4 at 2.71 and 4 at 2.73 Å) and 4 Au at 2.74 Å [cuboctahedron]"}, "shortest_distances_of_other_pairs_Å": {"Pt–Au": 3.6, "Pt–Pt": 3.87}, "lowest_mixture_of_other_formulas": [{"formula": "CuAu", "space_group": "P4/mmm", "share_of_atoms": 0.5, "formation_energy_eV_per_atom": -0.055, "structure_is_from": "the Materials Project"}, {"formula": "PtCu3", "space_group": "Pm-3m", "share_of_atoms": 0.5, "formation_energy_eV_per_atom": -0.158, "structure_is_from": "the Materials Project"}], "energy_above_that_mixture_meV_per_atom": 18}, "notes_on_the_results": {"notes": ["No lower state came from starting with parallel or opposed spins."]}, "run_times": {"relaxation_and_ground_state": ["The learned potential PET-MAD, first guess at the structure, which DFT may not use (8 atoms): 16 s on 4 vCPUs (Intel Xeon).", "r²SCAN single point, 9 runs: from 8 s (8 atoms, 400 k-points, light settings) to 22 s (16 atoms, 196 k-points, spin-polarised, light settings) on 4 vCPUs (AMD EPYC), summing to 1.9 min.", "r²SCAN single point, 2 runs (16 atoms, spin-polarised, light settings): 12 s (200 k-points) and 26 s (288 k-points) on 16 vCPUs (AMD EPYC).", "r²SCAN relaxation (8 atoms, 400 k-points, 6 steps): 16 s on 4 vCPUs (AMD EPYC).", "r²SCAN relaxation (8 atoms, 800 k-points, 4 steps): 10 s on 16 vCPUs (AMD EPYC).", "r²SCAN single point with band energies (8 atoms, 400 k-points, bands at 184 k-points): 21 s on 4 vCPUs (AMD EPYC).", "r²SCAN single point with density of states (8 atoms, 243 k-points, 1,944-point k-mesh for the density of states): 16 s on 4 vCPUs (AMD EPYC).", "r²SCAN+SOC single point with density of states (8 atoms, 243 k-points, 1,944-point k-mesh for the density of states): 24 s on 16 vCPUs (AMD EPYC).", "Together these used 31 vCPU-minutes."]}}